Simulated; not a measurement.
{"formula": "Li4Sm3HoSe8", "space_group": "R-3m", "property": "relaxed structure and formation energy", "method": {"name": "r²SCAN", "program": "our DFT code", "known_error": "On compounds of trivalent lanthanides with 4f in the core in our tests, it missed measured volumes by 1.5% and five formation enthalpies by 0.1 eV per atom on average. Its competing phases and elements may have used any of our builds. Put on one zero, their energies agreed within 0.13 meV per atom in nine of ten, but about one magnetic run in fifty ended in another state."}, "notes": ["A learned potential took the relaxation's first steps, and DFT finished it. No distortion of lower symmetry was looked for, except any that an order of spins or orbitals brings, so the crystal may be unstable against one.", "The hull is built from a list of measured and predicted phases of these elements, in the same method. Most of those were relaxed by a learned potential and then loosely by DFT, which in a few left the potential's cell as it was.", "A label such as Li1 counts that element's sites, in the structure's order.", "The formation energy is relative to bcc Li, rhombohedral Sm, hcp Ho (taken without spin, though weak 5d moments would lower that metal by about 20 meV per atom in r²SCAN with 4f frozen) and trigonal Se.", "Our list of phases has no other structure of this formula, so none was compared.", "Sm and Ho are calculated as trivalent, with their 4f electrons held in the core, so those moments and levels are left out. Their PAW files are pslibrary's, regenerated with an added f projector that was set by agreement with VASP.", "Holding 4f in the core leaves false steps in formation energy from one lanthanide to the next. The energy above the hull mostly cancels these steps. A frozen 4f shell overstates the lanthanides' contraction. In our r²SCAN tests against measured cells, insulators' volumes were typically 2% too large with Pr or Nd and 1 to 2% too small with Dy to Tm, against 0.5% too large with Y, La or Lu. Sm's empty 4f level may really lie below the conduction band, and narrow the gap.", "The gap in r²SCAN is typically 20 to 30% too narrow, by our tests."], "caution": "Some of these results are doubtful; see the notes after them.", "values": {"formation_energy_eV_per_atom": -1.945, "energy_above_hull_meV_per_atom": 2, "band_gap_eV": 1.81, "density_g_per_cm3": 5.54, "volume_Å3_per_atom": 23.88, "magnetic_order_without_4f_moments": "none", "dimensions_of_bonding": 3, "is_polar": false, "nearest_neighbours_Å": {"Li–Se": 2.85, "Ho–Se": 2.86, "Sm–Se": 2.9}, "neighbours": {"Li1": "6 Se at 2.90 Å [LiSe₆ octahedron]", "Li2": "6 Se (4 at 2.85 and 2 at 2.86 Å) [LiSe₆ octahedron]", "Sm": "6 Se (2 at 2.90 and 4 at 2.91 Å) [SmSe₆ octahedron]", "Ho": "6 Se at 2.86 Å [HoSe₆ octahedron]", "Se1": "3 Li at 2.86 Å and 3 Sm at 2.90 Å", "Se2": "3 Li (2 at 2.85 and 1 at 2.90 Å), 1 Ho at 2.86 Å and 2 Sm at 2.91 Å"}, "lowest_mixture_of_other_formulas": [{"formula": "LiSmSe2", "space_group": "R-3m", "share_of_atoms": 0.75, "formation_energy_eV_per_atom": -1.942, "structure_is_by_analogy": true}, {"formula": "LiHoSe2", "space_group": "R-3m", "share_of_atoms": 0.25, "formation_energy_eV_per_atom": -1.963, "structure_is_from": "the Materials Project"}], "energy_above_that_mixture_meV_per_atom": 2}, "structure": {"cell": {"a": 8.233, "c": 19.527}, "sites": [["Li", "3a", 0, 0, 0], ["Li", "9e", 0.5, 0, 0], ["Sm", "9d", 0.5, 0, 0.5], ["Ho", "3b", 0, 0, 0.5], ["Se", "6c", 0, 0, 0.2521], ["Se", "18h", 0.1638, 0.8362, 0.5845]], "relaxed_in": "r²SCAN", "before_relaxation": {"source": "a calculated one from the Alexandria database", "space_group": "R-3m", "cell": {"a": 8.26, "c": 19.547}, "sites": [["Li", "3a", 0, 0, 0], ["Li", "9e", 0.5, 0, 0], ["Sm", "9d", 0.5, 0, 0.5], ["Ho", "3b", 0, 0, 0.5], ["Se", "6c", 0, 0, 0.2527], ["Se", "18h", 0.1638, 0.8362, 0.5851]]}}, "notes_on_the_results": {"notes": ["Through its 6 Se, Li1 shares edges with 6 Li and 6 Sm, and corners with 6 Ho. Through its 6 Se, Li2 shares edges with 6 Li, 4 Sm and 2 Ho, and corners with 6 Sm. Through its 6 Se, Sm shares edges with 6 Li, 4 Sm and 2 Ho, and corners with 6 Li. Through its 6 Se, Ho shares edges with 6 Li and 6 Sm, and corners with 6 Li.", "No moments survive from a start with parallel spins.", "Whether the band gap is direct is left open, since the calculated cell is nearly 4 copies of a smaller one, whose bands it folds together."]}, "run_times": {"relaxation_and_ground_state": ["The learned potential PET-OMat, first guess at the structure, which DFT may not use (16 atoms): 11 s on 4 vCPUs (AMD EPYC).", "Our DFT code, r²SCAN single point, 2 runs (16 atoms): 17 s (3×3×3 k-mesh, spin-polarised) and 17 s (5×5×5 k-mesh) on 4 vCPUs (Intel Xeon).", "Our DFT code, r²SCAN relaxation (16 atoms, 3×3×3 k-mesh, 6 steps): 18 s on 4 vCPUs (Intel Xeon).", "Our DFT code, r²SCAN single point with band energies (16 atoms, 3×3×3 k-mesh, bands at 35 k-points): 10 s on 16 vCPUs (Intel Xeon).", "Our DFT code, r²SCAN single point with band energies (16 atoms, 3×3×3 k-mesh, bands at 3 k-points): 11 s on 4 vCPUs (Intel Xeon).", "Together these used 7.6 vCPU-minutes."]}}